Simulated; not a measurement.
{"formula": "Ac3Mn2PuN6", "space_group": "C2/m", "property": "magnetic ground state among collinear orders", "method": {"name": "r²SCAN", "program": "dft", "known_error": "On compounds of Ce, Yb and the actinides in our tests, it told rightly whether a magnet has a net moment or is an antiferromagnet in 29 of 41, and gave moments to 30 of 43 that have no magnetic order."}, "notes": ["The moments are spins alone, and a site's is that within a sphere whose radius is about 0.4 of its atom's shortest bond.", "A label such as Ac2 counts that element's sites, in the structure's order.", "The values with spin–orbit coupling rest on a further run, with no atom moved and the spins started along c. All the others leave it out. A small change in an actinide's spin doesn't show that the coupling matters little.", "A partly filled 5f shell has several states in r²SCAN, and a calculation can end in one that is up to 0.1 eV per atom above the lowest, with another gap and another ranking of the magnetic orders. In our tests, r²SCAN's volumes for metals with moments on plutonium ran from 6% too small to 10% too large. An order of the 5f electrons can distort a crystal far more here than it really does: in our tests it strained a cubic one by 3.5%.", "The moments on plutonium are the spins alone, without the orbital moment, which opposes the spin and is usually as large or larger. The real moments on plutonium, and their order, may be quite different, and in many such metals they vanish.", "Plain r²SCAN's moments in the antiferromagnetic metals that we tested were about right where the measured ones are large, but 1 to 2 μB too high where those are about 2 μB or less. Plain r²SCAN also gives moments, small or large, to many metals that have no magnetic order.", "DFT can miss strong correlation in the 5f bands of plutonium, so the real states at the Fermi level may be quite different."], "caution": "Some of these results are doubtful; see the notes after them.", "values": {"magnetic_order": "antiferromagnetic", "kind_of_order_is_decided_in_this_method": true, "net_moment_μB_per_formula_unit": 0.0, "site_moments_μB": {"Mn": [1.99, -1.99], "Ac2": [0.03, -0.03], "Pu": [3.65, -3.65], "N2": [0.11, -0.11]}, "with_spin_orbit": {"sizes_of_spin_moments_μB": {"Mn": 1.99, "Pu": 3.42}}, "without_it_on_the_same_k_points": {"sizes_of_spin_moments_μB": {"Mn": 1.98, "Pu": 3.66}}, "list_of_orders": [{"order": "parallel spins", "energy_meV_per_magnetic_atom": 0}, {"order": "the ground state's order (spins opposed in 1/3 of the Mn–Pu pairs at 3.98 Å, 1/3 of the Mn–Mn pairs at 4.51 Å and 2/3 at 5.31 Å)", "energy_meV_per_magnetic_atom": 8.8}, {"order": "spins opposed in none of the Mn–Pu pairs at 3.98 Å, all of the Mn–Mn pairs at 4.51 Å and none at 5.31 Å", "energy_meV_per_magnetic_atom": 20}, {"order": "Mn opposed to Pu (spins opposed in all of the Mn–Pu pairs at 3.98 Å, none of the Mn–Mn pairs at 4.51 Å and none at 5.31 Å)", "energy_meV_per_magnetic_atom": 110}]}, "structure": {"cell": {"a": 10.384, "b": 5.882, "c": 6.969, "beta": 90.75}, "sites": [["Mn", "4i", 0.3331, 0, 0.792], ["Ac", "2a", 0, 0, 0], ["Ac", "4i", 0.3259, 0, 0.3336], ["Pu", "2c", 0, 0, 0.5], ["N", "4i", 0.1695, 0, 0.7165], ["N", "8j", 0.0964, 0.2535, 0.3065]], "relaxed_in": "r²SCAN", "starting_structure": "a calculated one from the Alexandria database"}, "ground_state": {"method": "r²SCAN", "program": "dft", "energy_above_hull_meV_per_atom": 104}, "notes_on_the_results": {"notes": ["By their coarse meshes of k-points, the list's energies can be several meV off.", "The crystal's relaxation began in space group P-3m1 with 12 atoms in the primitive cell, and didn't keep that symmetry.", "Spins are opposed in 1/3 of the Mn–Pu pairs at 3.99 Å and in 1/3 of the Mn–Mn pairs at 4.49 Å. The pairs that N bridges at over 140° are Mn–N–Pu at 3.99 Å (156 to 165°), 1/3 opposed.", "This is the lowest state found from 16 collinear starts. The list's distances and energies, per Mn or Pu atom, are from rougher runs with fewer k-points, on the structure relaxed from parallel spins. With the two compared states relaxed and with the full k-points, this state lies 6.9 meV per Mn or Pu atom below parallel spins. The list leaves out further states, from +22 up.", "This order ends lower than in the list, after a relaxation that strains the crystal by up to 1.2% and shifts atoms by up to 0.13 Å."]}}